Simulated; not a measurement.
{"formula": "Cd3P2", "space_group": "P4_2/nmc", "property": "the band gap in LAK, TASK, mTASK or HLE17, semilocal stand-ins for a hybrid", "method": {"name": "a meta-GGA made for gaps, starting from the crystal as relaxed in r²SCAN", "program": "VASP 6.6.1", "settings": {"functional": "HLE17"}, "run_in": "HLE17", "in_general": "Each meta-GGA is self-consistent on the ground state's structure and magnetic order, without spin–orbit coupling. Against measured gaps, our mean signed errors for s–p semiconductors and for insulators over 4.5 eV were: TASK +0.1 and −0.5 eV, mTASK +0.4 and +0.5, LAK −0.2 and −2.4, HLE17 −0.3 and −1.7, and r²SCAN −0.6 and −2.5. All were low for oxides with empty d shells, and TASK averaged −0.7 in oxides and fluorides. VASP gives the levels, and our own scripts find the band edges. Any check in GPAW calls Libxc through a wrapper of our own for LAK and HLE17, and makes some of its PAW files afresh.", "caveats": ["HLE17's authors scaled its exchange and correlation empirically, partly to match semiconductors' measured band gaps, and this crystal may have been among those used.", "This is the tetragonal Cd₃P₂, of the Zn₃P₂ type. It has also been described as cubic."]}, "values": {"band_gap_in_HLE17_in_eV": 0.49, "excess_of_the_least_direct_gap_over_the_band_gap_in_HLE17_in_eV": 0}, "structure": {"origin_choice": 2, "cell": {"a": 8.788, "c": 12.341}, "sites": [["Cd", "8g", 0.25, 0.0398, 0.1325], ["Cd", "8g", 0.25, 0.5068, 0.3998], ["Cd", "8g", 0.25, 0.5355, 0.8511], ["P", "4c", 0.75, 0.25, 0.0073], ["P", "4d", 0.25, 0.25, 0.4906], ["P", "8f", 0.0075, 0.9925, 0.25]], "relaxed_in": "r²SCAN", "starting_structure": "a calculated one from the Materials Project"}, "notes_on_the_results": {"notes": ["Band gap in HLE17, by VASP, on the structure that r²SCAN gave: 0.49 eV, direct, at Γ.", "Band gap in r²SCAN itself, by our DFT code in the ground state: 0.38 eV, direct, at Γ."]}, "run_times": {"this_calculation": ["VASP, HLE17 ground state and band-edge search (40 atoms, 36 k-points): 56 min on 16 vCPUs (AMD EPYC)."]}}